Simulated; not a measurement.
{"formula": "C6H10Cl4N2Pt", "space_group": "P2_1/c", "property": "electric field gradients and quadrupole couplings", "method": {"name": "r²SCAN+rVV10", "program": "dft", "known_error": "In our tests on 74 crystals, 83 quadrupole couplings of various elements lay typically 10% from the measured ones, and within 25% four times in five, though small ones can be far off."}, "notes": ["The gradients are for atoms at rest. Vzz is the tensor's principal value of largest size. A coupling is the size of eQVzz/h, for the isotope's tabulated quadrupole moment Q (Stone, IAEA, INDC(NDS)-0833, 2021). A site's number counts its element's sites in the structure's order.", "Spin–orbit coupling is left out, which can move the gradients at and beside Pt. In our tests it moved some heavy elements' by next to nothing, and Bi's in Bi₂Se₃ by over half.", "Our tests had no ²H, and no ¹⁴N in a molecule. Where water or a CH₃, NH₃ or NH₄ group turns, a measured coupling is an average, and can be far smaller.", "The remaining notes are on the crystal's structure and ground state.", "In a crystal of molecules, the gap in r²SCAN+rVV10 was typically 35 to 45% narrower than by G₀W₀ in our tests."], "values": {"sites": {"N": {"Vzz_1e21_V_per_m2": -1.44, "asymmetry": 0.33, "isotope": "14N", "quadrupole_coupling_size_MHz": 0.71, "highest_NQR_line_MHz": 0.591}, "H1": {"Vzz_1e21_V_per_m2": 2.81, "asymmetry": 0.02, "isotope": "2H", "quadrupole_coupling_size_MHz": 0.194, "highest_NQR_line_MHz": 0.147}, "H2": {"Vzz_1e21_V_per_m2": 2.79, "asymmetry": 0.03, "isotope": "2H", "quadrupole_coupling_size_MHz": 0.193, "highest_NQR_line_MHz": 0.146}, "H3": {"Vzz_1e21_V_per_m2": 2.61, "asymmetry": 0.04, "isotope": "2H", "quadrupole_coupling_size_MHz": 0.181, "highest_NQR_line_MHz": 0.137}, "H4": {"Vzz_1e21_V_per_m2": 2.6, "asymmetry": 0.04, "isotope": "2H", "quadrupole_coupling_size_MHz": 0.18, "highest_NQR_line_MHz": 0.136}, "H5": {"Vzz_1e21_V_per_m2": 2.8, "asymmetry": 0.03, "isotope": "2H", "quadrupole_coupling_size_MHz": 0.194, "highest_NQR_line_MHz": 0.147}, "Pt": {"Vzz_1e21_V_per_m2": null}, "C1": {"Vzz_1e21_V_per_m2": 1.84, "asymmetry": 0.12}, "C2": {"Vzz_1e21_V_per_m2": 2.59, "asymmetry": 0.31}, "C3": {"Vzz_1e21_V_per_m2": -4.08, "asymmetry": 0.01}, "Cl1": {"Vzz_1e21_V_per_m2": 31.2, "asymmetry": 0.01, "Vzz_axis": "towards a neighbouring Pt", "isotope": "35Cl", "quadrupole_coupling_size_MHz": 61.6, "highest_NQR_line_MHz": 30.8}, "Cl2": {"Vzz_1e21_V_per_m2": 31.1, "asymmetry": 0.03, "Vzz_axis": "towards a neighbouring Pt", "isotope": "35Cl", "quadrupole_coupling_size_MHz": 61.4, "highest_NQR_line_MHz": 30.7}}}, "structure": {"cell": {"a": 5.959, "b": 8.776, "c": 11.675, "beta": 103.88}, "sites": [["N", "4e", 0.2687, 0.0354, 0.1303], ["H", "4e", 0.2085, 0.0117, 0.5278], ["H", "4e", 0.2444, 0.1307, 0.6525], ["H", "4e", 0.255, 0.6407, 0.2157], ["H", "4e", 0.4675, 0.6832, 0.1381], ["H", "4e", 0.4782, 0.1008, 0.5849], ["Pt", "2a", 0, 0, 0], ["C", "4e", 0.3303, 0.0476, 0.6085], ["C", "4e", 0.4016, 0.5932, 0.1864], ["C", "4e", 0.4183, 0.0608, 0.2101], ["Cl", "4e", 0.1427, 0.1678, 0.879], ["Cl", "4e", 0.188, 0.7984, 0.9324]], "relaxed_in": "r²SCAN+rVV10", "starting_structure": "a measured one from the Crystallography Open Database"}, "ground_state": {"method": "r²SCAN+rVV10", "program": "dft", "energy_above_hull_meV_per_atom": 264, "magnetic_order": "none"}, "notes_on_the_results": {"notes": ["In 10²¹ V/m², Vzz comes out as −9.27 (asymmetry 0.19) at Pt. That isn't given as a value, since it's what is left of large parts that cancel, on which our codes have disagreed.", "By Löwdin's projections, Cl1's p orbital along the axis of Vzz holds 1.48 electrons, and the two across it 1.98 each on average; Cl2's p orbital along the axis of Vzz holds 1.48 electrons, and the two across it 1.97 each on average. These counts move charge from anions to cations, so they compare only between sites with like neighbours, and to about 0.03 electron. In our tests such counts followed large changes of a gradient, but not always those of about 10%."]}, "run_times": {"this_property": ["r²SCAN+rVV10 single point with electric field gradients (46 atoms, 84 k-points): 28 s on 16 vCPUs (Intel Xeon).", "r²SCAN+rVV10 single point (46 atoms, 84 k-points): 52 s on 16 vCPUs (Intel Xeon).", "Together these used 21 vCPU-minutes."]}}